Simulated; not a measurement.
{"formula": "SrCuSi4O10", "space_group": "P4/ncc", "property": "effective masses", "method": {"name": "r²SCAN without spin–orbit coupling or phonons, as the bare bands' conductivity masses, averaged over each edge's carriers at 300 K", "program": "The DFT code and BoltzTraP2 26.3.1", "known_error": "We have no test on magnets or on bands as narrow as its electrons' and holes', whose masses depend strongly on the functional, and whose real carriers often hop as small polarons."}, "notes": ["A carrier's mass is the harmonic mean over directions.", "The distance to the next band is the least at one k-point, among the states within 0.1 eV of the edge.", "A density-of-states mass is that of one band with both spins which would hold as many carriers.", "The moments are held in their order, which a real crystal may have lost at 300 K. Another order, even of nearly the same energy, can halve or double a heavy mass.", "Values are capped at 50 mₑ. A heavier mass is only rough, and the interpolation's noise can make it far too light.", "The remaining notes are on the crystal's structure and ground state.", "r²SCAN can choose the wrong magnetic order, or give one to a crystal that really has none."], "caution": "Some of these results are doubtful; see the notes after them.", "structure": {"origin_choice": 2, "cell": {"a": 7.378, "c": 15.669}, "sites": [["Sr", "4b", 0.75, 0.25, 0], ["Cu", "4c", 0.25, 0.25, 0.0887], ["Si", "16g", 0.008, 0.069, 0.3495], ["O", "8f", 0.5341, 0.4659, 0.25], ["O", "16g", -0.0013, 0.2132, 0.8695], ["O", "16g", 0.0158, 0.1356, 0.0863]], "relaxed_in": "r²SCAN", "starting_structure": "a measured one from the Crystallography Open Database"}, "values": {"electron_mass_mₑ": 49, "electron_masses_by_direction_mₑ": {"in the ab plane": 33, "along c": "over 50"}, "electron_density_of_states_mass_mₑ": 17, "effective_density_of_conduction_states_at_300_K_per_cm3": 1.7e+21, "conduction_bottom_at": "M", "distance_to_the_next_conduction_band_of_its_spin_eV": 0.0, "distance_to_the_conduction_bottom_of_the_other_spin_eV": 1.97, "hole_mass_mₑ": 41, "hole_masses_by_direction_mₑ": {"in the ab plane": 28, "along c": "over 50"}, "hole_density_of_states_mass_mₑ": 12, "effective_density_of_valence_states_at_300_K_per_cm3": 1e+21, "valence_top_at": "Γ", "distance_to_the_next_valence_band_of_its_spin_eV": 0.0, "distance_to_the_valence_top_of_the_other_spin_eV": 0.67}, "ground_state": {"method": "r²SCAN", "program": "dft", "energy_above_hull_meV_per_atom": 5, "magnetic_order": "ferromagnetic", "kind_of_order_is_decided_in_this_method": false}, "notes_on_the_results": {"notes": ["Electrons, whose edge lies at M: 33.0 mₑ in the ab plane and 800 along c, with a harmonic mean of 48.5. Their density-of-states mass, that of one band with both spins which would hold as many carriers as all their valleys do, is 16.6 mₑ. Four bands of one spin meet at the edge. The other spin's edge lies about 1.97 eV higher.", "Holes, whose edge lies at Γ: 28.3 mₑ in the ab plane and 340 along c, with a harmonic mean of 40.8. Their density-of-states mass, that of one band with both spins which would hold as many carriers as all their valleys do, is 11.9 mₑ. Two bands of one spin meet at the edge. The other spin's edge lies about 0.67 eV lower.", "The gap of these bands, 2.16 eV, is well under HSE06's, 4.70, but HSE06 can overstate the gaps of such compounds, so either may be the nearer.", "The remaining notes are on the crystal's structure and ground state.", "The magnetic order is undecided, since the lowest states are too close to rank with confidence.", "Without a U, the gap in r²SCAN of a compound with moments on an open d shell can be several times too narrow."]}, "run_times": {"this_property": ["r²SCAN single point with band energies, 7 runs (64 atoms, 75 k-points, spin-polarised): from 30 s (bands at 1 k-point) to 4.5 min (bands at 160 k-points) on 16 vCPUs (AMD EPYC), summing to 19 min.", "BoltzTraP2, band interpolation and Boltzmann transport (64 atoms, 8 bands, 15 irreducible k-points): 2 s on 4 vCPUs (Intel Xeon).", "Together these used 5.1 vCPU-hours."]}}